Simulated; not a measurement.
{"formula": "C10H16CaCuO10", "space_group": "P-1", "property": "one free layer's structure and bands, and the energy to peel it off the crystal", "method": {"name": "r²SCAN+rVV10, with HSE06 for the gap that is marked so", "program": "dft", "known_error": "Layers with moments or a Hubbard U are all but untested against measurement, and in our tests of r²SCAN+rVV10 on others its exfoliation energies lay within the wide scatter of measurements for three crystals and 35% under the one measurement for a fourth, the gaps of 11 monolayers were on average a fifth narrower than tunnelling spectra give on a substrate (which itself narrows them), and the ionisation energies of three dichalcogenides were within 0.15 eV of the usual values on a substrate, so that with the narrow gaps their affinities came out 0.4 to 0.6 eV too large, while wide-gap BN's ionisation energy was 1.5 eV too small. Those tests were all without HSE06."}, "notes": ["Energies are for each Å² that the layer has in the crystal.", "Here k is in the reciprocal vectors of the layer's cell.", "The layer's values leave out spin–orbit coupling.", "The free layer keeps the order of spins that it has within the crystal, and no other was tried.", "The shortest contact between the crystal's layers is H–H.", "The layer was relaxed with about 14 Å of vacuum between its images, keeping its symmetry, and wasn't tested for distortions or unstable vibrations. Its cell is converged to about 0.3% by its stress, with any steps made between relaxations in fixed cells.", "The space group and the ground state are the bulk crystal's, as are the sizes of the errors in the later notes, though their warnings about the method hold for the layer too.", "The remaining notes are on the crystal's structure and ground state.", "r²SCAN binds monovalent Cu in oxides too weakly against divalent Cu and the metal, by about 0.1 eV for each Cu atom in our test against measurement. So it makes Cu₂O unstable against CuO and Cu, though the real one is stable.", "Without a U, the gap in r²SCAN+rVV10 of a compound with moments on an open d shell can be several times too narrow.", "r²SCAN+rVV10 can choose the wrong magnetic order, or give one to a crystal that really has none."], "caution": "Some of these results are doubtful; see the notes after them.", "values": {"exfoliation_energy_meV_per_Å2": 11.9, "exfoliation_energy_meV_per_atom": 14, "layer_band_gap_eV": 1.85, "layer_gap_is_direct": false, "layer_least_direct_gap_within_one_spin_eV": 2.52, "layer_valence_top_at": "a point near k = (0.17, 0.08)", "layer_conduction_bottom_at": "a point near k = (0.28, 0.33)", "layer_band_gap_hse06_eV": 4.18, "layer_ionisation_energy_eV": 5.55, "layer_electron_affinity_eV": 3.69, "layer_magnetic_order": "ferromagnetic", "layer_net_moment_μB_per_formula_unit": 1.0, "layer_thickness_between_outermost_nuclei_Å": 8.97, "layer_strain_when_freed_percent": {"least": -4.4, "greatest": 1.4}, "layer_spacing_in_the_crystal_Å": 7.87, "shortest_contact_between_layers_Å": 2.02}, "structure": {"free_layer": {"layer_group_in_its_standard_setting": "p-1", "cell": {"a": 9.439, "b": 9.285, "gamma": 97.65}, "columns": ["element", "x", "y", "height_Å", "moment_within_its_sphere_μB"], "atoms": [["Ca", 0.7519, 0.2455, -0.072, 0.0], ["Ca", 0.2481, 0.7545, 0.072, 0.0], ["Cu", 0.173, 0.1212, -1.478, 0.67], ["Cu", 0.827, 0.8788, 1.478, 0.67], ["H", 0.3859, 0.3313, -4.485, 0.0], ["H", 0.9751, 0.8772, -4.48, 0.0], ["H", 0.8547, 0.0032, -4.124, 0.0], ["H", 0.2677, 0.4537, -3.969, 0.0], ["H", 0.0374, 0.0444, -3.694, 0.0], ["H", 0.2281, 0.2666, -3.597, 0.0], ["H", 0.5908, 0.4867, -3.332, 0.0], ["H", 0.8191, 0.6785, -3.209, 0.0], ["H", 0.6952, 0.8026, -2.898, 0.0], ["H", 0.4725, 0.6101, -2.804, 0.0], ["H", 0.578, 0.5312, -1.627, 0.0], ["H", 0.7652, 0.7099, -1.558, 0.0], ["H", 0.4353, 0.9622, -1.417, 0.0], ["H", 0.9298, 0.5108, -1.386, 0.0], ["H", 0.013, 0.381, -1.202, 0.0], ["H", 0.5573, 0.8819, -0.931, 0.0], ["H", 0.4427, 0.1181, 0.931, 0.0], ["H", 0.987, 0.619, 1.202, 0.0], ["H", 0.0702, 0.4892, 1.386, 0.0], ["H", 0.5647, 0.0378, 1.417, 0.0], ["H", 0.2348, 0.2901, 1.558, 0.0], ["H", 0.422, 0.4688, 1.627, 0.0], ["H", 0.5275, 0.3899, 2.804, 0.0], ["H", 0.3048, 0.1974, 2.898, 0.0], ["H", 0.1809, 0.3215, 3.209, 0.0], ["H", 0.4092, 0.5133, 3.332, 0.0], ["H", 0.7719, 0.7334, 3.597, 0.0], ["H", 0.9626, 0.9556, 3.694, 0.0], ["H", 0.7323, 0.5463, 3.969, 0.0], ["H", 0.1453, 0.9968, 4.124, 0.0], ["H", 0.0249, 0.1228, 4.48, 0.0], ["H", 0.6141, 0.6686, 4.485, 0.0], ["C", 0.948, 0.9573, -3.759, 0.0], ["C", 0.3144, 0.3567, -3.687, 0.0], ["C", 0.5175, 0.5115, -2.548, 0.0], ["C", 0.7903, 0.7611, -2.524, 0.0], ["C", 0.9134, 0.8833, -2.395, 0.0], ["C", 0.3992, 0.3853, -2.375, 0.0], ["C", 0.4615, 0.2471, -1.968, 0.0], ["C", 0.0466, 0.8256, -1.863, 0.0], ["C", 0.8757, 0.9999, -1.419, 0.0], ["C", 0.2948, 0.4194, -1.278, 0.0], ["C", 0.7052, 0.5806, 1.278, 0.0], ["C", 0.1243, 0.0001, 1.419, 0.0], ["C", 0.9534, 0.1744, 1.863, 0.0], ["C", 0.5385, 0.7529, 1.968, 0.0], ["C", 0.6008, 0.6147, 2.375, 0.0], ["C", 0.0866, 0.1167, 2.395, 0.0], ["C", 0.2097, 0.2389, 2.524, 0.0], ["C", 0.4825, 0.4885, 2.548, 0.0], ["C", 0.6856, 0.6433, 3.687, 0.0], ["C", 0.052, 0.0427, 3.759, 0.0], ["O", 0.5919, 0.2504, -1.829, 0.01], ["O", 0.3739, 0.1302, -1.801, 0.06], ["O", 0.162, 0.915, -1.723, 0.05], ["O", 0.0454, 0.6961, -1.553, 0.01], ["O", 0.917, 0.4053, -1.356, 0.0], ["O", 0.9697, 0.1085, -1.135, 0.05], ["O", 0.4554, 0.867, -1.103, 0.0], ["O", 0.1888, 0.3219, -0.993, 0.06], ["O", 0.7535, 0.9912, -0.931, 0.01], ["O", 0.3125, 0.5389, -0.721, 0.01], ["O", 0.6875, 0.4612, 0.721, 0.01], ["O", 0.2465, 0.0088, 0.931, 0.01], ["O", 0.8112, 0.6781, 0.993, 0.06], ["O", 0.5446, 0.133, 1.103, 0.0], ["O", 0.0303, 0.8915, 1.135, 0.05], ["O", 0.083, 0.5947, 1.356, 0.0], ["O", 0.9546, 0.3039, 1.553, 0.01], ["O", 0.838, 0.085, 1.723, 0.05], ["O", 0.6261, 0.8698, 1.801, 0.06], ["O", 0.4081, 0.7496, 1.829, 0.01]], "relaxed_in": "r²SCAN+rVV10"}, "bulk_crystal": {"cell": {"a": 8.713, "b": 9.526, "c": 9.571, "alpha": 79.26, "beta": 67.62, "gamma": 74.51}, "sites": [["Ca", "2i", -0.0031, 0.2461, 0.2441], ["Cu", "2i", 0.1818, 0.1179, 0.7903], ["H", "2i", 0.1388, 0.8889, 0.4194], ["H", "2i", 0.1504, 0.9732, 0.5364], ["H", "2i", 0.1562, 0.5048, 0.0401], ["H", "2i", 0.1645, 0.3811, 0.953], ["H", "2i", 0.2414, 0.5247, 0.3698], ["H", "2i", 0.1815, 0.7025, 0.2021], ["H", "2i", 0.4254, 0.3996, 0.2717], ["H", "2i", 0.4367, 0.5117, 0.3933], ["H", "2i", 0.3792, 0.6154, 0.0767], ["H", "2i", 0.3724, 0.737, 0.1993], ["H", "2i", 0.4586, 0.1497, 0.6197], ["H", "2i", 0.4828, 0.9542, 0.8207], ["H", "2i", 0.4512, 0.1269, 0.023], ["H", "2i", 0.4467, 0.238, 0.1515], ["H", "2i", 0.4564, 0.8315, 0.5805], ["H", "2i", 0.4325, 0.7093, 0.4779], ["C", "2i", 0.2036, 0.2433, 0.491], ["C", "2i", 0.217, 0.4063, 0.659], ["C", "2i", 0.2131, 0.8146, 0.9073], ["C", "2i", 0.2071, 0.9866, 0.08], ["C", "2i", 0.3146, 0.3338, 0.5103], ["C", "2i", 0.3566, 0.4497, 0.378], ["C", "2i", 0.3004, 0.8432, 0.0076], ["C", "2i", 0.3087, 0.7166, 0.129], ["C", "2i", 0.4799, 0.2293, 0.5196], ["C", "2i", 0.482, 0.8603, 0.9059], ["O", "2i", 0.1446, 0.8768, 0.5202], ["O", "2i", 0.1601, 0.4007, 0.0514], ["O", "2i", 0.1644, 0.2685, 0.3763], ["O", "2i", 0.1757, 0.6946, 0.9214], ["O", "2i", 0.1718, 0.1037, -0.0039], ["O", "2i", 0.1696, 0.3227, 0.7827], ["O", "2i", 0.1592, 0.1398, 0.5951], ["O", "2i", 0.1881, 0.5406, 0.6572], ["O", "2i", 0.1819, 0.9144, 0.8047], ["O", "2i", 0.1707, 0.9926, 0.2176]], "relaxed_in": "r²SCAN+rVV10", "starting_structure": "a measured one from the Crystallography Open Database"}}, "ground_state": {"method": "r²SCAN+rVV10", "program": "dft", "energy_above_hull_meV_per_atom": 120, "magnetic_order": "ferromagnetic", "kind_of_order_is_decided_in_this_method": false}, "notes_on_the_results": {"notes": ["The layer changes its shape when it's freed, with atoms moving by up to 0.7 Å.", "The edges of the layer's gap belong to opposite spins.", "Where the edges lie is less sure than the gap, since other valleys may come close.", "In HSE06, by the DFT code, at the same positions and without spin–orbit coupling, the layer's gap is 4.18 eV. The crystal's gap in HSE06 is 4.18 eV.", "The remaining notes are on the crystal's structure and ground state.", "The crystal's relaxation moved far from the starting structure.", "The magnetic order is undecided, since the lowest states are too close to rank with confidence."]}, "run_times": {"this_property": ["r²SCAN+rVV10 single point, 10 runs (76 atoms, spin-polarised): from 33 s to 45 s (both of those: 36 k-points) on 16 vCPUs (AMD EPYC), summing to 6.5 min.", "r²SCAN+rVV10 relaxation in a fixed cell, 9 runs (76 atoms, spin-polarised): from 88 s (9 k-points, cell with vacuum, 7 steps) to 2.0 min (36 k-points, 10 steps) on 16 vCPUs (AMD EPYC), summing to 15 min.", "r²SCAN+rVV10 single point with band energies, 2 runs (76 atoms, 9 k-points, spin-polarised, cell with vacuum): 2.1 min (bands at 39 k-points) and 2.4 min (bands at 44 k-points) on 16 vCPUs (AMD EPYC).", "HSE06 single point with band energies, 2 runs (76 atoms, spin-polarised): 72 s (12 k-points, bands at 3 k-points) and 1.8 min (4 k-points, bands at 2 k-points, cell with vacuum) on 32 vCPUs (AMD EPYC).", "Together these used 8.6 vCPU-hours."]}}